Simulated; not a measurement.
{"formula": "Sc2VAuN", "space_group": "P4/mmm", "property": "orbital make-up of the electronic states", "method": {"name": "r²SCAN, with Löwdin's projections of the states", "program": "our DFT code", "known_error": "In our tests on 61 crystals, our DFT code and VASP agreed within 0.05 eV on a centre and 1 point on a share nine times in ten, but another choice of orbitals often changes a share by 10 to 60% of itself, and typically moves a centre by 0.1 eV, or by 0.3 for an early metal's d and 0.7 for a metal's p."}, "notes": ["Our DFT code projects the states on free atoms' orbitals, made orthogonal by Löwdin's method, and our own script averages over energy, so counts and shares are approximate.", "A shell's centre is the mean energy of the middle 80% of its filled states, over all its element's atoms, and its marks are the means around their 10% and 90% points. Its count includes its share of the bonds, so a formally empty shell has one too.", "What a shell has below the lowest energy that is counted, as in the 2s bands of N, O and F, is left out, so its count can be short.", "Energies are from the Fermi level, and states are counted down to −12 eV. A shell may have gaps between its marks, so its centre is a mean and needn't be a level. Weight in a distant band can pull a mark far out, and the centre too.", "Densities of states are of both spins, and are converged to about 5%, except beside narrow peaks and in dips. Those at the Fermi level are averaged over about 0.1 eV, so beside a steep edge they take in its tail.", "The rest of the states lies in shells that aren't named, such as most elements' outer s, or in no orbital, as between the atoms. Most metals' empty p shells aren't projected on, so their neighbours' counts and shares take in part of that weight.", "The d shell of Sc is wide enough to take in part of the neighbours' states, so its weight in the filled states and at the Fermi level can be too high.", "These states are calculated without spin–orbit coupling, which would split Au 5d.", "The remaining notes are on the crystal's structure and ground state.", "r²SCAN can give a metal moments that are too large, or that the real one lacks, and can choose the wrong order."], "values": {"filled_shells": {"Sc 3d": {"electrons_per_atom": 1.8, "centre_eV": -2.58, "lower_mark_eV": -5.7, "upper_mark_eV": -0.5}, "V 3d": {"electrons_per_atom": 3.7, "centre_eV": -2.11, "lower_mark_eV": -5.5, "upper_mark_eV": -0.7}, "Au 5d": {"electrons_per_atom": 9.5, "centre_eV": -5.1, "lower_mark_eV": -5.6, "upper_mark_eV": -4.4}, "N 2p": {"electrons_per_atom": 4.2, "centre_eV": -5.04, "lower_mark_eV": -6.4, "upper_mark_eV": -3.8}}, "states_at_the_fermi_level_per_eV_per_atom": 0.42, "mean_states_per_eV_per_atom_in_ranges_from_the_fermi_level": {"−1.5 to 0 eV": 0.62, "−0.3 to 0 eV": 0.27, "0 to 0.3 eV": 0.71, "0 to 1.5 eV": 0.8}, "shares_at_the_fermi_level_percent": {"Sc 3d": 51, "V 3d": 33, "Au 5d": 4, "N 2p": 2, "the rest": 11}, "states_at_the_fermi_level_per_eV_per_atom_of_its_element": {"Sc 3d": 0.54, "V 3d": 0.7, "Au 5d": 0.077, "N 2p": 0.039}}, "structure": {"cell": {"a": 4.456, "c": 3.911}, "sites": [["Sc", "2e", 0, 0.5, 0.5], ["V", "1a", 0, 0, 0], ["Au", "1c", 0.5, 0.5, 0], ["N", "1b", 0, 0, 0.5]], "relaxed_in": "r²SCAN", "starting_structure": "a calculated one from the Alexandria database"}, "ground_state": {"method": "r²SCAN", "program": "our DFT code", "energy_above_hull_meV_per_atom": 55, "magnetic_order": "antiferromagnetic"}, "notes_on_the_results": {"notes": ["Within 1.5 eV of the Fermi level the density of states, per eV and atom and averaged over about 0.1 eV, is highest (1.24) at +1.25 eV. Within 1.5 eV of the Fermi level it is lowest (0.24) at −0.15 eV."]}, "run_times": {"this_property": ["Our DFT code, r²SCAN single point with density of states (10 atoms, 288 k-points, 2,040-point k-mesh for the density of states, spin-polarised): 50 s on 16 vCPUs (Intel Xeon)."]}}